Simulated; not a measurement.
{"formula": "CoTiO3", "space_group": "R-3", "property": "the electronic and static permittivities, Born charges and optical vibrations at Γ", "method": {"name": "the dielectric response, starting from the crystal as relaxed in HSE06", "program": "our DFT code", "run_in": "HSE06", "as_run": ["Our DFT code calculated the response to a field and the vibrations at Γ by perturbation theory in HSE06, for the relaxed crystal, in its magnetic order. The force constants come from a coarser k-mesh than usual, on which soft polar vibrations come out too soft."], "by_quantity": ["birefringence: HSE06, of the electrons alone, at long wavelengths; in size", "refractive index: HSE06, of the electrons alone, at long wavelengths"], "in_general": "Perturbation theory gives the electronic permittivity and, except in most magnets, the Born charges. Where it can't take the ground state's functional, another stands in. Harmonic vibrations give the ions' part. Against measurements, r²SCAN's electronic permittivity was typically 5% off (HSE06's 2%), at worst 31% high or 66% low, and the top frequency 3%. Across 120 crystals, r²SCAN's static permittivity was typically 4% off below 20, and 21% above. Our DFT code gives the electrons' response and force constants. A repeat uses VASP. Our own scripts take slopes where runs give only forces or Berry phases, impose symmetry and sum rules, find the modes, and apply Gonze and Lee's formulas."}, "notes": ["Our DFT code calculated the response to a field and the vibrations at Γ by perturbation theory in HSE06, for the relaxed crystal, in its magnetic order. The force constants come from a coarser k-mesh than usual, on which soft polar vibrations come out too soft."], "values": {"electronic_permittivity": 5.12, "static_permittivity": 20.4, "refractive_index": 2.262, "birefringence": 0.171, "lowest_optical_vibration_at_Γ_in_cm⁻¹": 163, "highest_vibration_at_Γ_without_the_longitudinal_shift_in_cm⁻¹": 713, "highest_vibration_at_Γ_with_the_longitudinal_shift_in_cm⁻¹": 776}, "structure": {"cell": {"a": 5.057, "c": 13.898}, "sites": [["Co", "6c", 0, 0, 0.1436], ["Ti", "6c", 0, 0, 0.3547], ["O", "18f", 0.0172, 0.3722, 0.9212]], "relaxed_in": "HSE06", "starting_structure": "a measured one from the Crystallography Open Database"}, "notes_on_the_results": {"notes": ["Electronic permittivity ε∞, with the ions held: 5.37 in the plane of a and b and 4.61 along c, with a mean of 5.12. Well below the gap and above the vibrations, the mean gives a refractive index of 2.262, and the birefringence is 0.171, with the lower index for a field along c.", "Born charges in e, as means over directions: Co +2.45 (principal values +2.30, +2.30 and +2.74), Ti +5.11 (principal values +3.71, +5.81 and +5.81), O −2.52 (principal values −3.69, −2.46 and −1.40).", "Static permittivity, with the ions free and the cell held: 22.3 in the plane of a and b and 16.6 along c, with a mean of 20.4. Of the 15.3 that the ions add to the mean, 6.58 comes from the vibration at 297 cm⁻¹ (kinetic energy 75% O, 13% Ti and 12% Co), 2.96 from that at 229 cm⁻¹ (53% Co and 44% O) and 2.15 from that at 422 cm⁻¹ (92% O). The lowest vibration that adds 0.1 or more is at 229 cm⁻¹ (49% Co, 37% Ti and 14% O), and adds 0.67. The polar vibrations' mean frequency, weighted by what each adds and taken over inverse squares, is 303 cm⁻¹.", "Optical vibrations at Γ, without the longitudinal shift, run from 163 to 713 cm⁻¹, and number 27. The lowest one's kinetic energy is 88% Co and 11% Ti, and the highest one's 99% O. With the field that a long polar wave brings, the highest frequency in any direction is 776 cm⁻¹, and that vibration's kinetic energy is 68% O and 29% Ti."]}, "run_times": {"this_calculation": ["Our DFT code, HSE06 DFPT Γ-point phonons with their ground state (20 atoms, 25 k-points, spin-polarised): 39 min on 32 vCPUs (AMD EPYC).", "Our DFT code, HSE06 single point (20 atoms, 49 k-points, spin-polarised): 2.5 min on 16 vCPUs (Intel Xeon).", "Our DFT code, HSE06 DFPT permittivity and Born charges with their ground state (20 atoms, 49 k-points, spin-polarised): 11 min on 32 vCPUs (AMD EPYC).", "Together these used 27 vCPU-hours."]}}